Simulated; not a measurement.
{"material": "LuRh3B2", "structure_type": "space group P6/mmm", "space_group": "P6/mmm (191)", "method": "Plane-wave PAW DFT, on a perfect, fully ordered crystal. r²SCAN, PBEsol and RPBE each relaxed it at 0 K within its space group, and searched its primitive cell for a lower electronic or magnetic state. Each keeps its own lattice. The main method is r²SCAN, whose lattice and moments any further method takes, with no such search. Spin–orbit coupling is left out unless it's named. The linearised Boltzmann equation was solved with harmonic phonons and their couplings from density-functional perturbation theory. It leaves out thermal expansion, anharmonicity, defects, and scattering by other electrons or by spins. A mean resistivity is that of the mean conductivity. A mean free path is the Fermi surface's ρλ over the resistivity, unless it's weighted by the current.", "lab_check": "This method missed its lab check. At room temperature the main method differed from the measured phonon-limited resistivities of 10 compounds by a factor of 1.6 on average (7 too low). Studies of one compound can differ by 70%. It differed from 16 less certain values, most of which include defects' resistance, by a factor of 1.9 on average (15 too low).", "conventional_cell_by_method": {"r²SCAN": {"a_A": 5.355, "c_A": 3.1071}, "PBEsol": {"a_A": 5.3241, "c_A": 3.0968}, "RPBE": {"a_A": 5.4162, "c_A": 3.1466}}, "primitive_cell_in_r²SCAN": {"vectors_A": [[5.355, 0.0, 0.0], [-2.6775, 4.6376, 0.0], [0.0, 0.0, 3.1071]], "fractional_sites": [["Lu", 0.0, 0.0, 0.0], ["Rh", 0.5, 0.0, 0.5], ["Rh", 0.0, 0.5, 0.5], ["Rh", 0.5, 0.5, 0.5], ["B", 0.3333, 0.6667, 0.0], ["B", 0.6667, 0.3333, 0.0]]}, "doubts": ["Some of these results are doubtful; see the notes after them."], "by_method": {"r²SCAN": {"resistivity_uohm_cm": {"295 K": {"along a": 87.6, "along c": 15.9, "mean": 35.0}, "373 K": {"along a": 114.0, "along c": 20.6, "mean": 45.4}, "673 K": {"along a": 213.0, "along c": 39.1, "mean": 85.8}}, "at_295_K": {"mean_free_path_nm": {"along a": 3.57, "along c": 3.58}, "current_weighted_mean_free_path_nm": {"along a": 4.66, "along c": 4.69}}, "on_the_0_K_Fermi_surface": {"electron_phonon_coupling": 0.883, "transport_coupling": {"along a": 0.765, "along c": 1.1}, "log_mean_phonon_meV": 11.1, "squared_plasma_energy_eV2": {"along a": 7.96, "along c": 58.4}}}, "PBEsol": {"resistivity_uohm_cm": {"295 K": {"along a": 80.0, "along c": 13.3, "mean": 29.9}, "373 K": {"along a": 104.0, "along c": 17.4, "mean": 39.1}, "673 K": {"along a": 195.0, "along c": 33.2, "mean": 74.3}}, "at_295_K": {"mean_free_path_nm": {"along a": 4.03, "along c": 4.21}, "current_weighted_mean_free_path_nm": {"along a": 5.09, "along c": 5.38}}, "on_the_0_K_Fermi_surface": {"electron_phonon_coupling": 0.714, "transport_coupling": {"along a": 0.629, "along c": 0.865}, "log_mean_phonon_meV": 12.3, "squared_plasma_energy_eV2": {"along a": 7.45, "along c": 58.1}}}, "RPBE": {"resistivity_uohm_cm": {"295 K": {"along a": 93.8, "along c": 16.5, "mean": 36.6}, "373 K": {"along a": 121.0, "along c": 21.2, "mean": 47.2}, "673 K": {"along a": 226.0, "along c": 39.6, "mean": 87.9}}, "at_295_K": {"mean_free_path_nm": {"along a": 3.53, "along c": 3.51}, "current_weighted_mean_free_path_nm": {"along a": 4.48, "along c": 4.52}}, "on_the_0_K_Fermi_surface": {"electron_phonon_coupling": 0.825, "transport_coupling": {"along a": 0.697, "along c": 0.997}, "log_mean_phonon_meV": 11.1, "squared_plasma_energy_eV2": {"along a": 6.95, "along c": 54.4}}}, "r²SCAN with spin–orbit coupling": {"resistivity_uohm_cm": {"295 K": {"along a": 90.4, "along c": 15.8, "mean": 35.1}, "373 K": {"along a": 118.0, "along c": 20.6, "mean": 45.8}, "673 K": {"along a": 223.0, "along c": 39.3, "mean": 87.2}}, "at_295_K": {"mean_free_path_nm": {"along a": 3.51, "along c": 3.63}, "current_weighted_mean_free_path_nm": {"along a": 4.62, "along c": 4.7}}, "on_the_0_K_Fermi_surface": {"electron_phonon_coupling": 0.862, "transport_coupling": {"along a": 0.761, "along c": 1.07}, "log_mean_phonon_meV": 11.0, "squared_plasma_energy_eV2": {"along a": 7.83, "along c": 57.6}}}}, "mean_resistivity_at_295_K": {"range_across_methods_as_percent_of_their_mean": 19.0, "over_copper's_in_the_same_functional": {"r²SCAN": 21.1, "PBEsol": 18.5, "RPBE": 19.6, "r²SCAN with spin–orbit coupling": 21.2}}, "convergence_in_r²SCAN_at_295_K": {"meshes": {"electrons": [12, 12, 20], "phonons": [3, 3, 5], "scattering": [12, 12, 20]}, "compared_with": {"electrons": [20, 20, 28], "phonons": [5, 5, 7], "scattering": [18, 18, 28]}, "largest_change_of_the_resistivity_along_an_axis_percent": -0.4}, "notes_on_the_results": {"doubts": ["By 673 K its mean free path is as short as 1.4 nm, or a few atomic spacings, where the Boltzmann equation is unreliable."]}, "run_times": ["r²SCAN relaxation of the crystal, with a search for lower electronic states, in the DFT code (6 atoms): 35 s on 32 vCPUs (AMD EPYC).", "PBEsol relaxation of the crystal, with a search for lower electronic states, in the DFT code (6 atoms): 108 s on 32 vCPUs (Intel Xeon).", "RPBE relaxation of the crystal, with a search for lower electronic states, in the DFT code (6 atoms): 45 s on 32 vCPUs (AMD EPYC 9755).", "r²SCAN phonons and phonon-limited resistivity, in the DFT code, 2 runs (6 atoms): 775 to 904 s each on 32 vCPUs (AMD EPYC, Intel Xeon).", "PBEsol phonons and phonon-limited resistivity, in the DFT code, 2 runs (6 atoms): 1,228 to 1,606 s each on 32 vCPUs (AMD EPYC 9755, Intel Xeon).", "RPBE phonons and phonon-limited resistivity, in the DFT code, 2 runs (6 atoms): 862 to 869 s each on 32 vCPUs (AMD EPYC 9755).", "r²SCAN with spin–orbit coupling phonons and phonon-limited resistivity, in the DFT code, in which at least one calculation stopped for want of memory, 2 runs: 6,223 to 11,755 s each on 32 vCPUs (AMD EPYC, Intel Xeon).", "r²SCAN with spin–orbit coupling phonons and phonon-limited resistivity, in the DFT code, 2 runs (6 atoms): 367 to 603 s each on one H100.", "r²SCAN phonons and phonon-limited resistivity, in the DFT code (6 atoms): 431 s on one H100."]}